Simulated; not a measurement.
{"formula": "Ti2NiRuSb2", "space_group": "I-42d", "property": "elastic stiffness", "method": {"name": "r²SCAN, from the stresses under strains of about 1% with the atoms relaxed, at 0 K", "program": "dft", "known_error": "In our tests of r²SCAN on semiconductors and insulators without moments, the bulk modulus was typically 6% from the measured one (167 crystals), and the shear modulus 4%, mostly too high (57)."}, "notes": ["The constants are the independent ones, in Voigt's notation, with x along a and y in the plane of a and b.", "The first three moduli are a polycrystal's, as Hill's means of Reuss's and Voigt's bounds, and they give the sound speeds and the Debye temperature. The hydrostatic bulk modulus is a single crystal's, in the limit of zero pressure. The minimum conductivity is Cahill's estimate of what vibrations alone would carry in the same solid fully disordered, at high temperature, and isn't the crystal's.", "An elastically stable crystal can still have unstable vibrations.", "The values leave out spin–orbit coupling."], "caution": "The crystal's structure or ground state is in some doubt; see the notes after the results.", "structure": {"cell": {"a": 6.019, "c": 12.003}, "sites": [["Ti", "8d", 0.2546, 0.25, 0.125], ["Ni", "4a", 0, 0, 0], ["Ru", "4b", 0, 0, 0.5], ["Sb", "8d", 0.7622, 0.25, 0.125]], "relaxed_in": "r²SCAN", "starting_structure": "a calculated one from the Open Quantum Materials Database"}, "values": {"bulk_modulus_GPa": 148, "shear_modulus_GPa": 69.1, "young_modulus_GPa": 179, "poisson_ratio": 0.3, "elastically_stable": true, "elastic_constants_GPa": {"C11": 241, "C12": 102, "C13": 102, "C33": 239, "C44": 69.3, "C66": 68.3}, "density_g_per_cm3": 7.62, "hydrostatic_bulk_modulus_GPa": 148, "bulk_modulus_bounds_GPa": [148, 148], "shear_modulus_bounds_GPa": [69.1, 69.1], "universal_anisotropy_index": 0.0, "bulk_over_shear_modulus": 2.15, "young_moduli_along_x_y_z_GPa": [180, 180, 179], "linear_compressibilities_along_x_y_z_per_TPa": [2.23, 2.23, 2.28], "longitudinal_sound_speed_km_per_s": 5.62, "transverse_sound_speed_km_per_s": 3.01, "mean_sound_speed_km_per_s": 3.36, "debye_temperature_K": 381, "minimum_lattice_thermal_conductivity_W_per_m_K": 0.94}, "ground_state": {"method": "r²SCAN", "program": "dft", "energy_above_hull_meV_per_atom": 0, "magnetic_order": "none"}, "notes_on_the_results": {"notes": ["The remaining notes are on the crystal's structure and ground state.", "Without spin–orbit coupling, a narrow gap in r²SCAN of a compound of Sb, Te, Hg or Tl can be too wide as well as too narrow."]}, "run_times": {"this_property": ["r²SCAN relaxation in a fixed cell for the elastic constants, 4 runs (12 atoms, 245 k-points, 4 steps): 26 to 47 s each on 16 vCPUs (AMD EPYC), summing to 2.4 min."]}}